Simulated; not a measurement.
{"formula": "CaZn2(O2)(PO4)2", "space_group": "Pbcn", "property": "relaxed structure and formation energy", "method": {"name": "r²SCAN", "program": "dft", "known_error": "On oxides and halides in our tests, it missed measured formation enthalpies by 0.07 eV per atom and volumes by 1% on average. Its competing phases and elements may have used any of our builds. Put on one zero, their energies agreed within 0.13 meV per atom in nine of ten, but about one magnetic run in fifty ended in another state."}, "notes": ["The hull is built from a list of measured and predicted phases of these elements, in the same method. Most of those were relaxed by a learned potential and then loosely by DFT, which in a few left the potential's cell as it was.", "A label such as O1 counts that element's sites, in the structure's order.", "The formation energy is relative to fcc Ca, hcp Zn, black P (measured enthalpies usually start from red P or else from white P, which lies higher) and O₂ molecules.", "The relaxed crystal is itself among the listed phases, one from the Materials Project.", "Where the moments lie on non-metals, the gap in r²SCAN can be far narrower than a hybrid functional's.", "r²SCAN can choose the wrong magnetic order, or give one to a crystal that really has none."], "values": {"formation_energy_eV_per_atom": -2.125, "energy_above_hull_meV_per_atom": 35, "cohesive_energy_eV_per_atom": 4.81, "band_gap_eV": 1.81, "gap_is_direct": true, "least_direct_gap_eV": 1.81, "density_g_per_cm3": 3.2, "volume_Å3_per_atom": 13.57, "magnetic_order": "antiferromagnetic", "kind_of_order_is_decided_in_this_method": true, "net_moment_μB_per_formula_unit": 0.0, "dimensions_of_bonding": 3, "is_polar": false, "nearest_neighbours_Å": {"O–O": 1.2, "P–O": 1.52, "Zn–O": 1.92, "Ca–O": 2.26}, "neighbours": {"Ca": "8 O (4 at 2.26 to 2.36 and 4 at 2.71 to 2.83 Å)", "Zn": "4 O at 1.92 to 1.98 Å [ZnO₄ tetrahedron, angles 101 to 120°]", "P": "4 O (2 at 1.52, 1 at 1.55 and 1 at 1.57 Å)", "O1": "1 O at 1.20 Å and 1 Ca at 2.83 Å", "O2": "1 P at 1.52 Å and 2 Ca at 2.26 and 2.36 Å", "O3": "1 P at 1.55 Å, 1 Zn at 1.94 Å (P–O–Zn 122°) and 1 Ca at 2.71 Å", "O4": "1 P at 1.52 Å and 1 Zn at 1.92 Å (P–O–Zn 133°)", "O5": "1 P at 1.57 Å and 2 Zn at 1.97 and 1.98 Å"}, "shortest_distances_of_other_pairs_Å": {"Ca–P": 3.15, "Zn–Zn": 3.33, "Ca–Ca": 3.79}, "lowest_mixture_of_other_formulas": [{"formula": "CaZn2(PO4)2", "space_group": "P-1", "share_of_atoms": 0.867, "formation_energy_eV_per_atom": -2.488, "structure_is_from": "the Materials Project"}, {"formula": "O2", "space_group": "C2/m", "share_of_atoms": 0.133, "formation_energy_eV_per_atom": -0.028, "structure_is_from": "the Materials Project"}], "energy_above_that_mixture_meV_per_atom": 35}, "structure": {"cell": {"a": 16.463, "b": 7.43, "c": 6.655}, "sites": [["Ca", "4c", 0, 0.1215, 0.25], ["Zn", "8d", 0.2132, 0.4875, 0.2171], ["P", "8d", 0.1491, 0.1768, 0.9608], ["O", "8d", 0.0225, 0.4392, 0.4783], ["O", "8d", 0.0738, 0.0581, 0.9535], ["O", "8d", 0.1424, 0.2853, 0.1589], ["O", "8d", 0.1552, 0.2948, 0.7748], ["O", "8d", 0.2275, 0.0561, 0.9702]], "relaxed_in": "r²SCAN", "before_relaxation": {"source": "a calculated one from the Alexandria database", "space_group": "Pbcn", "cell": {"a": 16.647, "b": 7.559, "c": 6.78}, "sites": [["Ca", "4c", 0, 0.1127, 0.25], ["Zn", "8d", 0.2136, 0.4891, 0.2163], ["P", "8d", 0.1493, 0.1792, 0.961], ["O", "8d", 0.0229, 0.4388, 0.4792], ["O", "8d", 0.0737, 0.0621, 0.9549], ["O", "8d", 0.1435, 0.2858, 0.1577], ["O", "8d", 0.1547, 0.2954, 0.7763], ["O", "8d", 0.2272, 0.0581, 0.9688]]}}, "notes_on_the_results": {"notes": ["DFT reaches this structure both by itself and after a learned potential has taken the relaxation's first steps. No distortion of lower symmetry was looked for, except any that an order of spins or orbitals brings, so the crystal may be unstable against one.", "Through its 8 O, Ca shares edges with 2 Ca and 2 P, and corners with 2 Zn and 2 P. Through its 4 O, Zn shares corners with 1 Ca, 2 Zn (Zn–O–Zn 115°) and 4 P. Through its 4 O, P shares an edge with 1 Ca, and corners with 1 Ca and 4 Zn.", "Another structure of this formula, one from the Materials Project in space group C2/c, lies 1 meV per atom above the crystal, which counts as a tie, and has nearly the same volume.", "The band gap is direct, at the zone-boundary point k = (0.5, 0.5, 0). The conduction bands are as low at the zone-boundary point k = (0, 0.5, 0.5), to within 0.01 eV. Here k is in the reciprocal axes of the conventional cell."]}, "run_times": {"relaxation_and_ground_state": ["The learned potential PET-MAD, first guess at the structure, which DFT may not use (60 atoms): 11 s on 4 vCPUs (AMD EPYC).", "r²SCAN single point, 14 runs (spin-polarised): from 16 s (60 atoms, 12 k-points, light settings) to 98 s (60 atoms, 60 k-points) on 16 vCPUs, summing to 9.5 min.", "r²SCAN single point (60 atoms, 12 k-points, light settings): 26 s on 4 vCPUs (Intel Xeon).", "r²SCAN relaxation, 2 runs (60 atoms, spin-polarised): 52 s (8 k-points, 7 steps) and 83 s (24 k-points, 10 steps) on 16 vCPUs (Intel Xeon).", "r²SCAN single point with band energies, 2 runs (60 atoms, 60 k-points, spin-polarised): 1.9 min (bands at 26 k-points) and 2.6 min (bands at 47 k-points) on 16 vCPUs (Intel Xeon).", "Together these used 4.4 vCPU-hours."]}}